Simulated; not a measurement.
{"what": "Modifying a surface, as before an etch: H replaced by F, on Ge(100)-(2×1), with one H on each dimer atom", "coverage": "8 exchanges in the cell, which is 6.3 per nm², or 1 for each (1×1) cell of the unreconstructed face", "series": "The coverage changes, through 1, 2, 4, 6 and 8 in the cell.", "method": "Plane-wave PAW DFT in our DFT code, with a smooth cutoff centred on 570 eV, a Γ-centred 3×3 mesh, a dipole correction, and Gaussian smearing of 0.02 eV, extrapolated to zero. Slabs and gases were relaxed in r²SCAN+rVV10. RPBE, rev-vdW-DF2 and HSE06 are single points on the r²SCAN+rVV10 structures and lattice, and of those only rev-vdW-DF2 has dispersion. The cell keeps the untreated lattice, so a modified layer can be strained. Energies have no zero-point, thermal or spin–orbit terms, and none is a barrier. Each slab's energy had a search for lower electronic states, spin-polarised ones included (a lighter one in HSE06). Each gas is the lowest of a few shapes, in each functional's own lowest spin, which needn't be the measured ground state.", "starting_surface": "Ge₅₆H₂₄, over 128.0 Å². The slab was cut from the bulk crystal, with 7 atomic layers and an H-capped back. The lowest 2 layers and their H are held.", "search": "Basin hopping with short anneals, on the learned potentials PET-MAD-XS and PET-MAD-S (1.6), which have no spin, tried 10,751 structures, with the added atoms on the surface, in its bonds and beneath it. The lowest structures on like materials, from other starting surfaces, at a lower coverage (repeated at other sites) and with other added elements were also tried here, first on a learned potential. The surface's own atoms could move, but none was added or lost beyond the exchange, which fixes only the net composition. A structure didn't count if a molecule had come off (but for a hydride that hydrogen bonds hold), if two like added atoms had bonded, if one lay among the held atoms, or if it stood over 6 Å above the starting top. DFT calculated 16 of them and relaxed 3, with PET-MAD-S choosing the optimiser's steps. The lowest in this cell needn't be the real surface's form, nor one that it can reach.", "known_errors": "This kind's check against measurements passed for structures, and missed for energies and levels. In r²SCAN+rVV10, 25 bond lengths of adatoms on metals, Si and Ge were off by a mean 1.3% (0.03 Å), and the commonest site was right in all 30 layers, though for I on Ni(100) the lowest structure was a rebuilt one, and not the measured overlayer. It overbound H, O, Cl and I on metals by a mean 12% of the bond to the free atom (0.41 eV in 14 cases, against a mark of 8%), and by 28% in the four with a halogen. On those 14, rev-vdW-DF2 erred by 12% and RPBE by 5%. They take the lowest calculated coverage, which can be below the measured one. In r²SCAN+rVV10, eight changes of a work function, ionisation energy or electron affinity were off by a mean 38% (0.51 eV, against a mark of 25%), and 11 of 12 measured signs were right. The largest error was 87% (2.6 eV), for O on diamond, where the search found a rebuilt layer that the real surface needn't have. No binding energy was checked on a semiconductor. Against nine measured enthalpies of reactions among main-group gases, the bare electronic energies were off by a mean 2% (0.16 eV) in r²SCAN+rVV10, 8% in RPBE, 5% in rev-vdW-DF2 and 2% in HSE06. Against four of tungsten's fluorides, which also lack spin–orbit coupling, r²SCAN+rVV10 overbound by a mean 7% (0.9 eV). Removal energies haven't been checked against measurements, and aren't etch rates. They can jump by several eV between coverages, with how well the hole heals. Of about 1,600 whose remaining atoms another calculation also reached, a fifth were over 10% lower with the rest in its lowest known form. RPBE's removal energies can be far below the others'. In one test each on Si, TiN and HfO₂, relaxing the slabs in RPBE at its own volume raised them by 1, 5 and 19% (up to 0.65 eV), which closed under a fifth of that difference. A second search, twice as hard and from another seed, ended over 0.05 eV a cell above or below the first in 3 of 78 plain overlayers, and in 33 of 76 rebuilt layers. Those 33 differed by a median 3% of the mean reaction energy (0.04 eV), and four by over 10%. On the same structures and one k-point, VASP differed from our DFT code by a mean 0.7% in both 173 reaction energies (0.01 eV) and 100 removal energies (0.03 eV).", "lowest_structure_in_r²SCAN+rVV10": "The added atoms lie on the surface, and break none of its back bonds.", "reaction_energies_eV (negative is downhill)": [{"reaction": "H(surface) + HF(g) → F(surface) + H₂(g)", "mean_from_the_starting_surface": {"r²SCAN+rVV10": -0.28, "RPBE": -0.2, "rev-vdW-DF2": -0.28, "HSE06": -0.08}, "methods_on_its_sign": "they agree", "mean_from_6_to_8_in_the_cell": {"r²SCAN+rVV10": -0.16, "RPBE": -0.09, "rev-vdW-DF2": -0.17, "HSE06": 0.04}}, {"reaction": "H(surface) + 1/2 F₂(g) → F(surface) + 1/2 H₂(g)", "mean_from_the_starting_surface": {"r²SCAN+rVV10": -3.09, "RPBE": -2.9, "rev-vdW-DF2": -2.99, "HSE06": -2.99}, "methods_on_its_sign": "they agree"}], "taking_off_an_atom": {"about": "The energy to take one atom of the surface into the gas, alone or with ligands from within 5 Å. PET-MAD-S ranked up to 12 unlike atoms that have enough within that reach, mostly with only their own and the nearest others, and DFT relaxed what the easiest of those left behind. That had no further search, so each value is an upper bound on its reaction's energy in this cell. A lone atom was taken from a modified site. Bonds and moves are net changes, since a like atom can drop into the hole. Only these products were tried.", "from_this_surface": [{"leaves_as": "GeF(g)", "its_unpaired_electrons_in_r²SCAN+rVV10": 1, "energy_eV": {"r²SCAN+rVV10": 4.34, "RPBE": 3.07, "rev-vdW-DF2": 3.49, "HSE06": 4.21}, "methods_on_the_sign": "they agree", "bonds_cut": {"Ge–Ge": 3}, "its_ligands": "It had 1 of its 1 ligand already.", "atoms_tried": 2, "largest_move_of_the_rest_Å": 2.32}, {"leaves_as": "GeF₂(g)", "its_unpaired_electrons_in_r²SCAN+rVV10": 0, "energy_eV": {"r²SCAN+rVV10": 2.93, "RPBE": 1.34, "rev-vdW-DF2": 1.84, "HSE06": 2.62}, "methods_on_the_sign": "they agree", "bonds_cut": {"Ge–Ge": 3, "Ge–F": 1}, "its_ligands": "It had 1 of its 2 ligands, and took 1 from other atoms.", "atoms_tried": 2, "largest_move_of_the_rest_Å": 0.45}, {"leaves_as": "GeF₄(g)", "its_unpaired_electrons_in_r²SCAN+rVV10": 0, "energy_eV": {"r²SCAN+rVV10": 3.77, "RPBE": 2.51, "rev-vdW-DF2": 2.97, "HSE06": 3.36}, "methods_on_the_sign": "they agree", "bonds_cut": {"Ge–Ge": 3, "Ge–F": 3}, "its_ligands": "It had 1 of its 4 ligands, and took 3 from other atoms.", "atoms_tried": 1, "largest_move_of_the_rest_Å": 0.55, "with_the_rest_in_its_lowest_known_form": {"about": "Another calculation reached a lower structure of the remaining atoms, from another starting surface on the same held atoms. Getting there from this one may take several hops, which weren't calculated.", "energy_eV": {"r²SCAN+rVV10": 3.64, "RPBE": 2.09, "rev-vdW-DF2": 2.66, "HSE06": 3.28}}}], "from_the_starting_surface": [{"leaves_as": "GeH(g)", "its_unpaired_electrons_in_r²SCAN+rVV10": 1, "energy_eV": {"r²SCAN+rVV10": 5.78, "RPBE": 4.53, "rev-vdW-DF2": 5.07, "HSE06": 5.62}, "methods_on_the_sign": "they agree", "bonds_cut": {"Ge–Ge": 3}, "its_ligands": "It had 1 of its 1 ligand already.", "atoms_tried": 3, "largest_move_of_the_rest_Å": 1.47, "with_the_rest_in_its_lowest_known_form": {"about": "Another calculation reached a lower structure of the remaining atoms, by taking GeI off the surface with H replaced by I (1 in the cell). Getting there from this one may take several hops, which weren't calculated.", "energy_eV": {"r²SCAN+rVV10": 5.58, "RPBE": 4.3, "rev-vdW-DF2": 4.84, "HSE06": 5.41}}}]}, "the_modified_layer": {"about": "All in r²SCAN+rVV10, as means over each group. For the surface's own atoms, two numbers are the values before and after the modification. Bonds are judged by distance. A back bond joins two of the starting surface's atoms, other than H and terminal groups, and counts as broken once it's 25% longer or another atom has gone into it. ICOHP (more negative for a stronger covalent bond, and not a bond energy) and the bond order ICOBI come from our DFT code's own, still provisional projection, and compare only between bonds of the same elements. Bader's charges are left out where their basins are in doubt. Löwdin's depend on the projection, and show only trends.", "added_atoms": [{"atoms": "8 F, bonded to 1 Ge", "height_over_those_Å": 1.61, "Bader_charge_e": -0.69, "Löwdin_charge_e": -0.44, "F–Ge": {"length_Å": 1.733, "ICOHP_eV": -7.13, "ICOBI": 0.7}}], "lowest_and_highest_added_atom_over_the_starting_top_Å": [0.15, 0.15], "mean_distance_to_the_nearest_like_added_atom_Å": {"F": 3.79}, "the_surface's_atoms": [{"atoms": "8 Ge, bonded to 1 F of the added atoms", "rise_Å": -0.02, "Bader_charge_e": [0.31, 0.72], "change_of_Löwdin_charge_e": 0.51, "back_bonds_an_atom": {"before": 3.0, "kept": 3.0}, "kept_back_bonds": {"to": "Ge", "length_Å": [2.463, 2.47], "ICOHP_eV": [-5.08, -5.14], "ICOBI": [0.9, 0.834]}}], "broken_back_bonds_in_the_cell": 0}, "levels_eV": {"about": "The edges are the highest filled and lowest empty levels on the mesh, from the vacuum over the top face. The whole slab's are often states of its untreated back, so the upper half's take only levels with a third or more of their weight above about the starting slab's middle, and can jump by 1 eV or more as a level crosses that share. They are a thin slab's, which may be surface states, and aren't the bulk's ionisation energy or electron affinity.", "edges": {"r²SCAN+rVV10": {"before": {"whole_slab": [-4.92, -3.54], "upper_half": [-4.92, -3.54]}, "after": {"whole_slab": [-7.23, -5.91], "upper_half": [-7.23, -5.91]}}, "HSE06": {"before": {"whole_slab": [-5.09, -3.35], "upper_half": [-5.09, -3.35]}, "after": {"whole_slab": [-7.54, -5.86], "upper_half": [-7.54, -5.86]}}}, "rise_of_the_vacuum_level_over_the_held_atoms'_potential": {"r²SCAN+rVV10": 2.41, "RPBE": 2.25, "rev-vdW-DF2": 2.31, "HSE06": 2.55}}, "other_structures": {"others_that_r²SCAN+rVV10_relaxed_to_within_0.01_to_0.2_eV_a_cell": 0, "some_with_other_sites_or_bonds (which needn't be the next lowest)": [{"r²SCAN+rVV10_energy_above_this_one_eV_a_cell": 0.31, "added_atoms": "7 F bonded to 1 Ge; 1 F bonded to 2 Ge. Broken bonds of the surface's own: 1."}]}, "structure": {"about": "Relaxed in r²SCAN+rVV10, in Cartesian Å, and without its 56 deepest atoms.", "cell": [[11.313, 0.0, 0.0], [0.0, 11.313, 0.0], [0.0, 0.0, 30.0]], "added": ["F 2.90 2.76 12.86", "F 5.73 5.58 12.86", "F 8.56 8.41 12.86", "F 0.07 11.24 12.86", "F 2.76 8.56 12.85", "F 11.24 5.73 12.85", "F 8.41 2.90 12.85", "F 5.58 0.07 12.85"], "others": ["Ge 3.35 2.31 11.24", "Ge 6.18 5.14 11.24", "Ge 0.52 10.79 11.24", "Ge 9.01 7.96 11.24", "Ge 2.31 9.01 11.24", "Ge 7.96 3.35 11.24", "Ge 10.79 6.18 11.24", "Ge 5.13 0.52 11.24", "Ge 4.30 4.19 10.00", "Ge 7.13 7.02 10.00", "Ge 9.95 9.84 10.00", "Ge 1.47 1.36 10.00", "Ge 1.36 7.13 10.00", "Ge 4.19 9.96 10.00", "Ge 9.84 4.30 10.00", "Ge 7.02 1.47 10.00"]}, "beyond_DFT": {"method": "The RPA is exact exchange and the random-phase approximation's correlation on PBEsol's orbitals, in our DFT code, as single points without spin on the r²SCAN+rVV10 structures, and rSE adds renormalised single excitations. The slabs have one shifted k-point, or 2×2 where that needed a large correction, and 10 Å or more of vacuum, and the response a cutoff of 200 eV, with our DFT code's own corrections for the mesh and that cutoff. A 2×2 mesh moved three such energies by at most 2%, and six with large corrections by 1 to 22% (about 0.02 eV at most). 400 eV moved three on Si(100) by about 1%. These values haven't been checked against measurements.", "k_mesh": "1×1", "reaction": "H(surface) + HF(g) → F(surface) + H₂(g)", "mean_from_the_starting_surface_eV": {"RPA": -0.21, "RPA+rSE": -0.48}}, "run_times": ["r²SCAN+rVV10 relaxation of the starting surface in our DFT code, with other functionals' single points (80 atoms): 1,788 s on 16 vCPUs (Intel Xeon).", "r²SCAN+rVV10 relaxations of a gas in our DFT code, with other functionals' single points, 7 runs (2 to 5 atoms): 29 to 1,851 s each on 8 vCPUs (AMD EPYC).", "relaxations with the treatment undone, on the learned potential PET-MAD-S (1.6): 65 s on 16 vCPUs (Intel Xeon).", "r²SCAN+rVV10 relaxations of the surfaces that products leave behind, in our DFT code, with other functionals' single points (78 atoms): 8,204 s on 16 vCPUs (Intel Xeon).", "HSE06 single points in our DFT code, from r²SCAN+rVV10's states, 2 runs (80 atoms): 100 to 166 s each on one H100.", "a look for atoms to remove, on the learned potential PET-MAD-S (1.6): 40 s on 16 vCPUs (Intel Xeon).", "basin hopping on the learned potentials PET-MAD-XS and PET-MAD-S (1.6), 2 runs (80 atoms): 1,026 to 1,173 s each on 16 vCPUs (Intel Xeon).", "r²SCAN+rVV10 relaxations of a coverage's candidates in our DFT code, with other functionals' single points (80 atoms): 5,105 s on 16 vCPUs (Intel Xeon).", "relaxations with a learned potential, and not DFT, 4 runs (80 atoms): 1 s each on one shared H100.", "r²SCAN+rVV10 relaxations of the surfaces that products leave behind, in our DFT code, with other functionals' single points (75 atoms): 6,469 s on 32 vCPUs (AMD EPYC).", "a look for atoms to remove, on the learned potential PET-MAD-S (1.6): 38 s on 32 vCPUs (AMD EPYC 9755).", "the RPA on PBEsol's orbitals, in our DFT code, 3 runs (2 to 80 atoms): 11 to 54 s each on one H100.", "the RPA on PBEsol's orbitals, in our DFT code (2 atoms): 10 s on one H200."]}